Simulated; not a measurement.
{"property": "migration barrier of a dopant or an impurity", "host": "LaAlO3", "host_structure": "rhombohedral", "guest": "Fe", "defect": "interstitial Fe", "charge": 3, "unpaired_electrons": 3, "choice_of_charge": "A rough first look in r²SCAN tried the charges +3, +2, +1 and 0. This one was taken as the lowest of those over part of the gap. It needn't be the stable one at a given Fermi level.", "definition": "The highest point of the lowest path that was found on which the guest can travel without end in at least one direction, counted from the defect's lowest form (a form is a relaxed local minimum), at a fixed charge and spin. As for diffusion in equilibrium, the path needn't pass through that form, though a guest that starts there has to get out of it first. The guest may take a host atom's site while that atom stays beside it (within 3.3 Å for the lowest form, unless the path has a lower one, and about 4.7 Å on the way, or 0.3 Å more in the larger cell). It leaves out the energy to form the defect, and any trapping at others.", "method": "Plane-wave PAW DFT in our DFT code, on the host's r²SCAN lattice, with the supercell fixed and all atoms free. Forms were relaxed from many starts and joined by climbing-image elastic bands, in r²SCAN at 420 eV, in 80 sites with one mean-value k-point. The search then went on from its low forms and hops in 270 sites with the Γ point. In all it took 198 relaxations and 176 bands in r²SCAN. r²SCAN's barrier is from single points on the deciding structures, at 520 eV with one mean-value k-point. HSE06's adds to each of those the change from r²SCAN to HSE06 in the 80-site cell, where both relaxed the forms and the bands. HSE06 had no search of its own. The number of unpaired electrons was held, and a path on which it changes could be lower. A charged cell has a uniform background, and no correction, which would nearly cancel in a barrier. There is no zero-point, thermal, spin–orbit or added dispersion term.", "known_errors": "Against measured barriers of interstitials, r²SCAN missed 13 in covalent semiconductors, mostly silicon, by 0.11 eV on average (at worst 0.75 too low); 5 of H, Li and He in TiO₂, SnO₂ and In₂O₃ by 0.42 eV on average (at worst 1.15 too low); and 10 loosely measured ones, most in nitrides, by 0.43 eV on average (at worst 1.15 too low). HSE06 did about as well. None was of a halogen or in HfO₂, ZrO₂ or Al₂O₃, and a measured barrier can include trapping or be along a harder direction. The search can miss a lower form or path. A second one, with other random starts and twice the effort, moved 3 of 97 barriers by over 0.1 eV. VASP, on the same structures, came within 0.02 eV of 18 r²SCAN barriers of closed-shell defects in hosts with a gap, on average, and 0.11 at worst.", "migration_barrier_eV": {"r2SCAN": 2.13, "HSE06": 1.96}, "r2SCAN_barrier_is_for_travel": "along [1 2 -1]", "directions": {"about": "These are r²SCAN's as relaxed, and those by extent count from form A. Directions and planes are in the conventional cell, and stand for their equivalents, which together may span more dimensions than one path does. All but the lowest had a lighter search, and so are upper bounds.", "r2SCAN_barriers_by_extent_of_travel_eV": {"along [1 2 -1]": 2.12, "in all three dimensions": 2.23}}, "path": {"about": "Structures and energies here are r²SCAN's as relaxed, before the final single points, and energies count from form A. A letter stands for all of a form's copies by symmetry, and a hop may be taken either way. Up to five of the lowest forms are listed, with those on the path. Other atoms than those named may lie well off their sites.", "forms": {"A": {"r2SCAN_energy_eV": 0.0, "is": "Fe between the sites. Nearest to the guest are 4 O at 1.79 to 1.80 Å."}, "B": {"r2SCAN_energy_eV": 1.94, "is": "Fe between the sites. Nearest to the guest are 4 O at 1.74 to 1.85 Å."}, "C": {"r2SCAN_energy_eV": 1.96, "is": "Fe between the sites. Nearest to the guest are 5 O at 1.84 to 1.97 Å and 1 La at 2.27 Å."}, "D": {"r2SCAN_energy_eV": 2.0, "is": "Fe between the sites. Nearest to the guest are 4 O at 1.74 to 1.86 Å."}, "E": {"r2SCAN_energy_eV": 2.01, "is": "Fe 0.9 Å from a site of O. Nearest to the guest are 4 O at 1.73 to 1.85 Å."}}, "hops": [{"hop": 1, "between": ["A", "C"], "largest_moves": "Fe by 1.4 Å", "r2SCAN_energies_along_it_eV": [0.0, 0.12, 1.81, 1.96, 2.12, 1.96], "is_the_highest": true, "its_moments_or_occupations_change_on_the_way": true}], "a_sequence_of_hops_that_repeats": [1, 1], "at_the_highest_saddle": "Nearest to the guest are 4 O at 1.79 to 1.88 Å."}, "other_spins_with_energies_over_this_lowest_form": [{"unpaired_electrons": 1, "lowest_form_eV": {"r2SCAN_in_the_smaller_cell": 0.86}, "top_of_its_path_eV": {"r2SCAN_in_the_smaller_cell": 2.31}}], "r2SCAN_as_relaxed_by_sites_in_the_supercell_eV": {"80": 2.22, "270": 2.12, "80, for the larger cell's form and saddle": 2.23}, "structures": {"about": "The cells are the host's r²SCAN ones. The atoms are those within 4.5 Å of the guest, in Å from it, as r²SCAN relaxed them. The saddle needn't lie beside the lowest form.", "space_group": "R-3c (167)", "conventional_cell_ang": [[5.368, 0.0, 0.0], [-2.684, 4.649, 0.0], [0.0, 0.0, 13.11]], "supercell_ang": [[-8.052, -4.649, 13.11], [-8.052, 4.649, -13.11], [0.0, -9.297, -13.11]], "lowest_form": ["Fe 0.00 0.00 0.00", "O -0.09 -1.41 -1.11", "O 0.09 1.41 1.11", "O -1.36 -0.68 0.96", "O 1.36 0.68 -0.96", "La -1.77 1.06 -1.45", "La 1.77 -1.06 1.45", "Al -1.38 0.80 2.25", "Al 1.38 -0.80 -2.25", "Al -1.38 -2.40 0.00", "Al 1.38 2.40 0.00", "O -0.11 2.95 -1.10", "O 0.11 -2.95 1.10", "O 0.06 0.17 -3.27", "O -0.06 -0.17 3.27", "O -2.59 1.70 1.06", "O 2.59 -1.70 -1.06", "O -2.77 -1.66 -1.09", "O 2.77 1.66 1.09", "O -1.20 2.28 3.31", "O 1.20 -2.28 -3.31", "O -1.22 -3.88 -1.06", "O 1.22 3.88 1.05", "O -2.76 0.03 3.17", "O 2.76 -0.03 -3.17", "O -2.58 -3.12 1.18", "O 2.58 3.12 -1.18", "O 2.67 0.07 3.30", "O -2.67 -0.07 -3.30", "O -4.06 0.75 -1.06", "O 4.06 -0.75 1.06", "La -1.34 -2.36 3.32", "La 1.34 2.36 -3.33", "La -1.37 3.92 1.09", "La 1.37 -3.92 -1.09", "La 1.38 2.34 3.33", "La -1.38 -2.34 -3.33", "La -4.09 -0.77 1.08", "La 4.09 0.77 -1.09", "O 1.50 -2.41 3.39", "O -1.50 2.41 -3.39", "O -2.83 3.19 -1.20", "O 2.83 -3.19 1.20"], "highest_saddle": ["Fe 0.00 0.00 0.00", "O 0.82 -1.50 -0.55", "O 1.48 1.04 -0.07", "O -1.64 -0.76 -0.29", "O -0.46 -0.14 1.82", "La -1.18 1.95 -0.46", "O 0.39 0.46 -2.32", "Al -0.86 -2.04 0.91", "Al 2.02 -0.29 -1.52", "La 2.07 -0.24 2.07", "O 0.44 2.42 1.96", "La -0.79 -1.80 -2.57", "O 0.44 -2.69 1.93", "Al -0.78 1.43 2.97", "O -2.29 0.83 -2.48", "O 3.38 -0.85 -0.39", "O -2.22 2.09 1.84", "Al 1.82 2.95 0.85", "O -1.07 -3.41 -0.21", "O -2.28 -2.28 1.93", "O 0.52 3.77 -0.34", "O 2.16 -1.65 -2.71", "Al -3.56 -0.10 -1.47", "O -3.61 1.40 -0.29", "Al -0.84 1.37 -3.58", "La 1.99 -3.46 -0.29", "La -3.54 -0.13 1.91", "O -0.73 3.03 -2.55", "O 3.10 0.86 -2.42", "O 0.63 0.72 4.05", "O 3.12 2.03 1.89", "La 1.86 2.98 -2.54", "O 3.15 -2.40 1.87", "O -3.28 -1.67 -2.46", "O -2.26 3.84 -0.36", "O -2.05 0.42 3.97"]}, "warnings_in_any_run_including_those_set_aside": {"cutoff_below_recommended": "The cutoff of 420 eV is below the recommended 500 eV.", "changed_orbitals": "An atom's p, d or f electrons moved to other orbitals or atoms between two SCF runs.", "changed_spin": "The magnetic moment of an atom or the cell changed by 0.6 Bohr magnetons between two SCF runs.", "neb_electronic_states": "The barrier may be based on energies from two different electronic states.", "neb_end_point": "The last end point is at least 0.068 eV higher than another geometry on the same side of the energy maximum, so the barrier from this end point is underestimated."}, "run_times": ["a first look at one charge, with several r²SCAN relaxations side by side, in our DFT code (81 atoms): 410 s on 16 vCPUs (AMD EPYC).", "a stretch of the search, which is many r²SCAN relaxations and elastic bands, in our DFT code, 11 runs (81 to 271 atoms): 1,966 to 8,395 s each on 16 vCPUs (AMD EPYC).", "a stretch of the search, which is many r²SCAN relaxations and elastic bands, in our DFT code (81 atoms): 2,864 s on 32 vCPUs (AMD EPYC).", "r²SCAN single point, in our DFT code, 7 runs (81 atoms): 14 to 62 s each on 16 vCPUs (AMD EPYC, Intel Xeon).", "r²SCAN single point, at the higher cutoff and on the finer mesh, in our DFT code, 6 runs (271 atoms): 215 to 312 s each on 16 vCPUs (AMD EPYC).", "relaxations in r²SCAN and then in HSE06, in our DFT code (81 atoms): 181 s on 16 vCPUs (AMD EPYC).", "elastic bands in r²SCAN and then in HSE06, with their ends' relaxations, in our DFT code, 5 runs (81 atoms): 846 to 2,316 s each on 16 vCPUs (AMD EPYC).", "HSE06 single point, in our DFT code (81 atoms): 139 s on 16 vCPUs (AMD EPYC)."]}